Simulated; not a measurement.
{"formula": "ScAu", "space_group": "Pm-3m", "property": "relaxed structure and ground state", "method": {"name": "PBE0", "program": "dft", "in_general": "The crystal is relaxed with density functional theory in a plane-wave PAW code, using PBE0, a hybrid functional with a quarter of exact exchange, with spin. DFT starts from a learned potential's guess (PET-MAD or PET-OMat) where that lies near the starting structure, and from the starting structure too where the guess goes far. A few collinear magnetic orders are tried wherever a moment survives, and the relaxation keeps the starting symmetry unless such an order lowers it. All this is at 0 K, for perfectly ordered crystals, without zero-point energy, spin–orbit coupling, a Hubbard U or long-range dispersion forces. Here r²SCAN relaxes each crystal first and searches its magnetic orders. PBE0 then relaxes it again on a coarser k-mesh, and its energy is corrected to the usual mesh by the change that r²SCAN shows between the two. In HSE06, where we tested it, that leaves an error of about 2 meV per atom in an insulator, and up to 20 in a metal. Where both functionals give a crystal no moments and a gap of over 0.15 eV, and r²SCAN shows that the coarser mesh displaces its structure, that is corrected in the same way."}, "notes": ["PBE0 began from r²SCAN's result, and ran on a coarser k-mesh. Its energy is corrected to the usual mesh by the change that r²SCAN shows between the two, which in a metal leaves it uncertain by 5 to 20 meV per atom."], "structure": {"cell": {"a": 3.392}, "sites": [["Sc", "1a", 0, 0, 0], ["Au", "1b", 0.5, 0.5, 0.5]], "relaxed_in": "PBE0", "starting_structure": "a measured one from the Crystallography Open Database", "before_relaxation": {"space_group": "Pm-3m", "cell": {"a": 3.37}, "sites": [["Sc", "1a", 0, 0, 0], ["Au", "1b", 0.5, 0.5, 0.5]]}}, "values": {"volume_Å3_per_atom": 19.52, "density_g_per_cm3": 10.29, "formation_energy_eV_per_atom": -0.808, "band_gap_eV": 0.0, "magnetic_order": "none"}, "measured": ["Measured at an unlisted temperature: a = 3.370 Å (Transactions of the Metallurgical Society of AIME 224, 1082, 1962; COD 1510291). The relaxed volume is 2.0% larger."], "notes_on_the_results": {"notes": ["Relaxed ScAu: space group Pm-3m, 2 atoms in the primitive cell, 19.52 Å³ per atom, 10.29 g/cm³", "Neighbours: Sc has 8 Au at 2.94 Å and 6 Sc at 3.39 Å. Au has 8 Sc at 2.94 Å and 6 Au at 3.39 Å.", "Formation energy: −0.808 eV per atom, from hcp Sc (space group P6_3/mmc, ferromagnetic in the lowest state that our search found in PBE0, unlike the real metal) and fcc Au (space group Fm-3m).", "Magnetism: no moments. No lower state with moments came from a search in r²SCAN.", "r²SCAN had relaxed the crystal to 19.38 Å³ per atom.", "Band gap (PBE0): none, so it is a metal."]}, "run_times": {"this_calculation": ["r²SCAN single point, 12 runs: from 1 s (2 atoms, 1,372 k-points, light settings) to 22 s (4 atoms, 1,024 k-points, spin-polarised, light settings) on 4 vCPUs, summing to 59 s.", "r²SCAN relaxation, 2 runs (2 atoms, 4 steps): 6 s (2,916 k-points) and 9 s (5,488 k-points) on 4 vCPUs (AMD EPYC).", "PBE0 relaxation (2 atoms, 1,024 k-points, 4 steps): 3.0 min on 16 vCPUs (Intel Xeon).", "Together these used 53 vCPU-minutes."]}}